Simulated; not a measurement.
{"formula": "RbKNiH6", "space_group": "P3m1", "property": "relaxed structure and formation energy", "method": {"name": "r²SCAN+rVV10", "program": "dft", "known_error": "On layered crystals in our tests, it missed measured formation enthalpies by 0.08 eV per atom and volumes by 1.9% on average. Its competing phases and elements may have used any of our builds. Put on one zero, their energies agreed within 0.13 meV per atom in nine of ten, but about one magnetic run in fifty ended in another state."}, "notes": ["A learned potential took the relaxation's first steps, and DFT finished it. No distortion of lower symmetry was looked for, except any that an order of spins or orbitals brings, so the crystal may be unstable against one.", "The hull is built from a list of measured and predicted phases of these elements, in the same method. Most of those were relaxed by a learned potential and then loosely by DFT, which in a few left the potential's cell as it was.", "In our tests the cohesive energies of 22 transition metals missed by 0.4 eV per atom on average, and a compound carries its elements' errors in proportion.", "The formation energy leaves out zero-point energy, which matters with so much hydrogen.", "A label such as H1 counts that element's sites, in the structure's order.", "Our list of phases has no other structure of this formula, so none was compared.", "The gap in r²SCAN+rVV10 is typically 20 to 30% too narrow, by our tests."], "structure": {"cell": {"a": 5.408, "c": 4.835}, "sites": [["Rb", "1a", 0, 0, 0], ["K", "1b", "1/3", "2/3", 0.4311], ["Ni", "1c", "2/3", "1/3", 0.6712], ["H", "3d", 0.5366, 0.4634, 0.8513], ["H", "3d", 0.7983, 0.2017, 0.4938]], "relaxed_in": "r²SCAN+rVV10", "before_relaxation": {"source": "a calculated one from the Alexandria database", "space_group": "P3m1", "cell": {"a": 5.511, "c": 5.198}, "sites": [["Rb", "1a", 0, 0, 0], ["K", "1b", "1/3", "2/3", 0.4842], ["Ni", "1c", "2/3", "1/3", 0.6853], ["H", "3d", 0.5383, 0.4617, 0.8561], ["H", "3d", 0.7972, 0.2028, 0.5179]]}}, "values": {"formation_energy_eV_per_atom": -0.234, "energy_above_hull_meV_per_atom": 46, "cohesive_energy_eV_per_atom": 2.53, "band_gap_eV": 3.57, "gap_is_direct": false, "least_direct_gap_eV": 3.64, "density_g_per_cm3": 2.57, "volume_Å3_per_atom": 13.61, "magnetic_order": "none", "dimensions_of_bonding": 3, "is_polar": true, "nearest_neighbours_Å": {"Ni–H": 1.5, "K–H": 2.74, "Rb–H": 2.82}, "neighbours": {"Rb": "12 H (6 at 2.82, 3 at 3.04 and 3 at 3.09 Å) [distorted RbH₁₂ anticuboctahedron]", "K": "9 H (6 at 2.74 and 3 at 2.78 Å)", "Ni": "6 H at 1.50 Å [NiH₆ octahedron]", "H1": "1 Ni at 1.50 Å, 1 K at 2.78 Å and 2 Rb at 2.82 Å", "H2": "1 Ni at 1.50 Å, 2 K at 2.74 Å and 2 Rb at 3.04 and 3.09 Å"}, "shortest_distances_of_other_pairs_Å": {"K–Ni": 3.33, "Rb–Ni": 3.5, "Rb–K": 3.75}, "lowest_mixture_of_other_formulas": [{"formula": "K2NiH6", "space_group": "Fm-3m", "share_of_atoms": 0.5, "formation_energy_eV_per_atom": -0.286, "structure_is_by_analogy": true}, {"formula": "Rb2NiH6", "space_group": "Fm-3m", "share_of_atoms": 0.5, "formation_energy_eV_per_atom": -0.274, "structure_is_by_analogy": true}], "energy_above_that_mixture_meV_per_atom": 46}, "notes_on_the_results": {"notes": ["The crystal's strongest bonds, judged by their lengths, formed layers before its relaxation, and now form a three-dimensional network. A bond that joins them, Rb–H, has shortened from 3.32 to 3.04 Å.", "The formation energy is relative to bcc Rb, bcc K, ferromagnetic fcc Ni and H₂ molecules.", "No moments survive from a start with parallel spins.", "The band gap is indirect, from K to M. The least direct gap lies at M."]}, "run_times": {"relaxation_and_ground_state": ["The learned potential PET-OMat, first guess at the structure, which DFT may not use (9 atoms): 9 s on 4 vCPUs (AMD EPYC).", "r²SCAN+rVV10 single point, 2 runs (9 atoms): 13 s (384 k-points) and 16 s (5×5×5 k-mesh, spin-polarised) on 4 vCPUs (Intel Xeon).", "r²SCAN+rVV10 relaxation, 2 runs (9 atoms, 5×5×5 k-mesh): 10 s (2 steps) and 23 s (7 steps) on 4 vCPUs (Intel Xeon).", "r²SCAN+rVV10 single point with band energies, 2 runs (9 atoms, 5×5×5 k-mesh): 12 s (bands at 39 k-points) and 13 s (bands at 75 k-points) on 4 vCPUs (Intel Xeon).", "Together these used 6.4 vCPU-minutes."]}}